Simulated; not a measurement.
{"formula": "LaMgGeBr", "space_group": "R-3m", "property": "effective masses", "method": {"name": "r²SCAN+rVV10 without spin–orbit coupling or phonons, as the bare bands' conductivity masses, averaged over each edge's carriers at 300 K", "program": "The DFT code and BoltzTraP2 26.3.1", "known_error": "In our tests against HSE06 with spin–orbit coupling, r²SCAN's mean masses were 8% off for the electrons of 12 semiconductors and 13% off for the holes of nine, which were mostly too light."}, "notes": ["A carrier's mass is the harmonic mean over directions.", "The distance to the next band is the least at one k-point, among the states within 0.1 eV of the edge.", "Spin–orbit coupling splits a degenerate valence top, and can make the holes' density-of-states mass lighter.", "Coordinates of k are in the reciprocal axes of the conventional cell."], "caution": "The crystal's structure or ground state is in some doubt; see the notes after the results.", "structure": {"cell": {"a": 4.45, "c": 40.224}, "sites": [["La", "6c", 0, 0, 0.0866], ["Mg", "6c", 0, 0, 0.3104], ["Ge", "6c", 0, 0, 0.3797], ["Br", "6c", 0, 0, 0.2029]], "relaxed_in": "r²SCAN+rVV10", "starting_structure": "a calculated one from the Alexandria database"}, "values": {"electron_mass_mₑ": 0.61, "electron_masses_by_direction_mₑ": {"in the ab plane": 0.58, "along c": 0.67}, "electron_density_of_states_mass_mₑ": 1.4, "effective_density_of_conduction_states_at_300_K_per_cm3": 4.3e+19, "conduction_bottom_at": "zone-boundary point k = (0.5, 0, 0.5)", "distance_to_the_next_conduction_band_eV": 0.24, "hole_mass_mₑ": 2.3, "hole_masses_by_direction_mₑ": {"in the ab plane": 1.6, "along c": 16}, "hole_density_of_states_mass_mₑ": 3.8, "effective_density_of_valence_states_at_300_K_per_cm3": 1.8e+20, "valence_top_at": "Γ", "distance_to_the_next_valence_band_eV": 0.0}, "ground_state": {"method": "r²SCAN+rVV10", "program": "dft", "energy_above_hull_meV_per_atom": 0, "magnetic_order": "none"}, "notes_on_the_results": {"notes": ["Two bands meet at the valence top, to within 5 meV.", "The remaining notes are on the crystal's structure and ground state.", "At its size, the gap in r²SCAN+rVV10 is typically 20 to 40% too narrow, by our tests, and can be under half the real one."]}, "run_times": {"this_property": ["r²SCAN+rVV10 single point with band energies (8 atoms, 49 k-points, bands at 30 k-points): 14 s on 4 vCPUs (Intel Xeon).", "r²SCAN+rVV10 single point with band energies, 5 runs (8 atoms, 49 k-points): from 4 s (bands at 249 k-points) to 14 s (bands at 201 k-points) on 16 vCPUs, summing to 37 s.", "BoltzTraP2, band interpolation and Boltzmann transport (8 atoms, 7 bands, 545 irreducible k-points): 15 s on 4 vCPUs (AMD EPYC).", "Together these used 12 vCPU-minutes."]}}